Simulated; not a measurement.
{"formula": "ZnV2O4", "space_group": "I4_1/a", "property": "electric field gradients and quadrupole couplings", "method": {"name": "r²SCAN+U (U = 1 eV on V)", "program": "dft", "known_error": "In our tests on 74 crystals, none a known magnet or with a U, 83 quadrupole couplings lay typically 10% from the measured ones, but small ones can be far off, and in four salts with nearly degenerate d orbitals Fe's Mössbauer splittings were mostly 1.6 to 3 times too large."}, "notes": ["The gradients are for atoms at rest. Vzz is the tensor's principal value of largest size. A coupling is the size of eQVzz/h, for the isotope's tabulated quadrupole moment Q (Stone, IAEA, INDC(NDS)-0833, 2021).", "The gradients are those of the magnetic state, whose order, uneven filling of the orbitals or slight distortion can give a site a gradient or an asymmetry that the structure's symmetry forbids. Where it makes a site's atoms differ, the largest is given. An NQR line leaves out the hyperfine field of that order, which would split it.", "The remaining notes are on the crystal's structure and ground state.", "In our tests on oxides, the gap in r²SCAN with a U missed measured ones by 0.5 eV on average, and was about as often too wide as too narrow.", "r²SCAN+U can choose the wrong magnetic order, or give one to a crystal that really has none.", "With a U, an order of the d orbitals can distort a crystal far more than it really does."], "caution": "The crystal's structure or ground state is in some doubt; see the notes after the results.", "structure": {"origin_choice": 2, "cell": {"a": 5.976, "c": 8.332}, "sites": [["Zn", "4a", 0, 0.25, 0.125], ["V", "8d", 0, 0, 0.5], ["O", "16f", 0.0077, 0.0194, 0.7397]], "relaxed_in": "r²SCAN+U (U = 1 eV on V)", "starting_structure": "a measured one from the Crystallography Open Database"}, "values": {"sites": {"Zn": {"Vzz_1e21_V_per_m2": -0.185, "asymmetry": 0.63, "isotope": "67Zn", "quadrupole_coupling_size_MHz": 0.547, "highest_NQR_line_MHz": 0.154}, "V": {"Vzz_1e21_V_per_m2": -7.17, "asymmetry": 0.23, "Vzz_axis": "at 76° to its shortest bond (to O)", "isotope": "51V", "quadrupole_coupling_size_MHz": 9.02, "highest_NQR_line_MHz": 1.92}, "O": {"Vzz_1e21_V_per_m2": 2.27, "asymmetry": 0.61, "isotope": "17O", "quadrupole_coupling_size_MHz": 1.4, "highest_NQR_line_MHz": 0.396}}}, "ground_state": {"method": "r²SCAN+U", "program": "dft", "energy_above_hull_meV_per_atom": 0, "magnetic_order": "antiferromagnetic"}, "notes_on_the_results": {"notes": ["By Löwdin's projections, V's d orbitals hold 3.30 electrons, and dxy + dx²−y² − (dxz + dyz)/2 − dz² is −0.56, with z along the axis of Vzz. These counts move charge from anions to cations, so they compare only between sites with like neighbours, and to about 0.03 electron. A positive imbalance makes Vzz more positive, but uneven p orbitals, which aren't counted, often outweigh it.", "The remaining notes are on the crystal's structure and ground state.", "The crystal's relaxation began in space group Fd-3m with 14 atoms in the primitive cell, and didn't keep that symmetry.", "The electrons with a U may settle in several states, and this is the lowest that a search found in this cell."]}, "run_times": {"this_property": ["r²SCAN+U single point with electric field gradients (28 atoms, 150 k-points, spin-polarised): 70 s on 16 vCPUs (Intel Xeon).", "r²SCAN+U single point (28 atoms, 150 k-points, spin-polarised): 73 s on 16 vCPUs (Intel Xeon).", "Together these used 38 vCPU-minutes."]}}